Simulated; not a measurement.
{"formula": "Pd5GaTe", "space_group": "P4/mmm", "property": "Bader charges", "method": {"name": "r²SCAN, with Bader's analysis of the density", "program": "our DFT code", "known_error": "In our tests on over 100 crystals, our DFT code's and VASP's mean charges of an element differed by 0.01 e in the median, and by about 0.3 e at most, in perchlorates, where our DFT code's match a calculation with all the electrons."}, "notes": ["A Bader charge is not an oxidation state: in a salt it's usually smaller, and in an alloy it also counts how the atoms share the space.", "Our own script averages the atoms' charges, and gives any maximum of the density on a bond between two like atoms of a non-metal or metalloid to those atoms.", "Electrons between the atoms, as in an electride, count as an atom's unless the density has a maximum there.", "The values leave out spin–orbit coupling."], "values": {"mean_charges_e": {"Pd": -0.19, "Ga": 0.7, "Te": 0.23}, "mean_basin_volumes_Å3": {"Pd": 16.8, "Ga": 12.1, "Te": 21.3}}, "structure": {"cell": {"a": 4.015, "c": 7.279}, "sites": [["Pd", "1a", 0, 0, 0], ["Pd", "4i", 0, 0.5, 0.253], ["Ga", "1c", 0.5, 0.5, 0], ["Te", "1b", 0, 0, 0.5]], "relaxed_in": "r²SCAN", "starting_structure": "a calculated one, made by putting other elements into a structure from the Materials Project or the Crystallography Open Database and relaxing it with the learned potential PET-OMat"}, "ground_state": {"method": "r²SCAN", "program": "our DFT code", "energy_above_hull_meV_per_atom": 21, "magnetic_order": "none"}, "run_times": {"this_property": ["Our DFT code, r²SCAN single point with Bader charges (7 atoms, 720 k-points): 17 s on 4 vCPUs (AMD EPYC)."]}}